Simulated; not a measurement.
{"formula": "Mg3(AsO4)2", "space_group": "P2_1/c", "property": "refractive index and optical absorption", "method": {"name": "r²SCAN by independent particles, moved to HSE06's gap, without excitons, local fields, phonons or spin–orbit coupling", "program": "dft", "known_error": "In our tests on 54 crystals with direct gaps over 1.2 eV, it missed the refractive index measured below the gap by 3% on average, while Abbe numbers were about a quarter too high, and absorption near the edge was often only half the measured."}, "notes": ["The remaining notes are on the crystal's structure and ground state.", "The gap in r²SCAN is typically 20 to 30% too narrow, by our tests."], "caution": "The crystal's structure or ground state is in some doubt; see the notes after the results.", "values": {"refractive_index_at_long_wavelengths": 1.61, "electronic_permittivity": 2.61, "refractive_index_at_589_nm": 1.63, "refractive_index_at_589_nm_by_polarisation": {"along b": 1.62, "perpendicular to the ab plane": 1.62, "along a": 1.65}, "birefringence_at_long_wavelengths": 0.027, "birefringence_at_589_nm": 0.029, "abbe_number": 59, "onset_of_direct_absorption_at_1_per_μm_eV": 6.32, "onset_above_band_gap_eV": 0.35, "onset_of_direct_absorption_at_10_per_μm_eV": 6.89, "direct_absorption_at_589_nm_per_μm": 0, "efficiency_of_an_ideal_solar_cell_0.5_μm_thick_by_direct_absorption_percent": 0.0}, "structure": {"cell": {"a": 5.313, "b": 8.326, "c": 9.012, "beta": 120.39}, "sites": [["Mg", "2a", 0, 0, 0], ["Mg", "4e", 0.0028, 0.1428, 0.6033], ["As", "4e", 0.349, 0.6961, 0.3054], ["O", "4e", 0.1727, 0.6244, 0.7413], ["O", "4e", 0.2014, 0.5654, 0.1403], ["O", "4e", 0.2652, 0.6474, 0.4573], ["O", "4e", 0.2899, 0.199, 0.115]], "relaxed_in": "r²SCAN", "starting_structure": "a calculated one from the Materials Project"}, "ground_state": {"method": "r²SCAN", "program": "dft", "energy_above_hull_meV_per_atom": 7, "magnetic_order": "none"}, "notes_on_the_results": {"notes": ["Every transition is moved up by 1.22 eV, which makes the least direct gap 6.00 eV, as in HSE06. The band gap in HSE06 is 5.98 eV, and without phonons nothing is absorbed between the two.", "The transition across r²SCAN's least direct gap, at Γ, is weak: its Kane energy 2|p|²/m is 0.46 eV, as a mean over polarisations. That is summed over the 3 transitions within about 0.03 eV of the lowest. The first transition at that point whose mean Kane energy is 1 eV or more lies 0.48 eV higher.", "Direct absorption that is under 1 per μm, but can still matter in a thick piece, begins at the least direct gap of 6.00 eV.", "Some polarisation reaches 1 per μm at 6.14 eV, and at 6.52 eV all of them do, a spread of 0.38 eV. The first polarisation lies at 45° from c and the last at 14° from a, 89° apart.", "Up to 13 eV, the mean ε₂, smoothed, has peaks of 1.8 at 8.5 eV and 3.7 at 12.3 eV.", "The onsets share the error of HSE06's gap. In our tests on crystals other than halides to which it gave 4 to 6 eV, HSE06 missed 14 measured band gaps by 0.4 eV on average, nearly always too narrow, and 28 edges of absorption by as much, either way.", "The remaining notes are on the crystal's structure and ground state.", "The crystal lies 7 meV per atom above another structure of this formula, one from the Materials Project in space group I-4."]}, "run_times": {"this_property": ["HSE06 single point with band energies (26 atoms, 16 k-points, bands at 5 k-points): 29 s on 16 vCPUs (AMD EPYC).", "r²SCAN single point with independent-particle optics, 2 runs (26 atoms, 54 k-points): 33 s (1 k-point for the optics, 48 empty bands) and 14 min (76 empty bands) on 4 vCPUs (AMD EPYC).", "Together these used 68 vCPU-minutes."]}}